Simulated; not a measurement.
{"material": "amorphous P₀.₉Ti₀.₁O₂.₄₅ on Ge₇Sn", "family": "amorphous insulators on silicon, germanium and other cubic channels", "design": {"channel": "Ge7Sn", "host": "P", "guest": "Ti", "share": 0.1, "nitrogen": 0}, "what": "one cell of amorphous P₀.₉Ti₀.₁O₂.₄₅", "formula": "Ti3O76P28", "method": "Quenched from the melt with the learned potential PET-MAD, which also gave the vibrations, and relaxed with its cell in r²SCAN (our DFT code). The gap with vibrations is from one snapshot, so its difference from the gap at rest is noisy. A gap is at Γ. It passes over one filled level for every 20 anions, and up to as many empty ones that are spread over fewer than ten atoms. The optical permittivity is from r²SCAN in VASP.", "check_against_measurements": {"summary": "This method failed its check, against internal photoemission from one group on 12 channels and photoemission from seven groups on silicon. Between channels, a change in the insulator's conduction edge over the channel's valence edge was 0.68 eV off (root mean square), where 0.5 was allowed and predicting no change gives 0.70. A change of insulator was 0.69 eV off for electrons, against 0.64, and 0.87 for holes, against 0.92. Without silica, both were about twice as far off as predicting no change. Against internal photoemission, the conduction edges of insulators other than silica lay 0.5 eV too low on silicon, on average, and 0.5 eV too high on germanium. Barriers for holes were 0.7 eV too high on average, and Al₂O₃'s and HfO₂'s on silicon 0.9 to 2.3 eV too high. Nine of the alloy channels weren't compared, SiGe among them. The channel's gap, which the barrier for electrons subtracts, is unchecked, as are the density, the permittivity and the bonds.", "properties": {}}, "caveats": ["By our own rule, a cell is partly crystallised if its cations' strongest Bragg peak is over half a perfect crystal's. Glassy ones have 0.15 to 0.4 of it, and some lie between.", "The hybrid's gaps of these glasses can miss those of real films by about 2 eV either way. Silica's is 9.9 eV against a measured 8.9 (Afanas'ev and Stesmans, 2000)."], "quench_ps": 14.1, "partly_crystallised": false, "density_g_cm3": 2.136, "optical_permittivity_zz": 2.25, "gap_ev": {"r2scan": 3.253, "hse06": 4.538, "dielectric_dependent_pbe0": 7.307, "dielectric_dependent_pbe0_with_vibrations": 7.236}, "cations": {"P": {"anions_around": 4.036, "median_bond_angstrom": 1.573}, "Ti": {"anions_around": 6.0, "median_bond_angstrom": 1.963}}, "largest_force_left_ev_angstrom": 1.553, "structure_from_learned_potential": {"lattice_angstrom": [[12.897, 0.0, 0.0], [0.0, 12.897, 0.0], [0.0, 0.0, 12.897]], "sites_fractional": [["O", 0.1267, 0.4927, 0.7322], ["O", 0.4191, 0.1274, 0.9951], ["O", 0.2326, 0.8161, 0.0834], ["O", 0.6266, 0.4026, 0.2677], ["P", 0.9988, 0.8072, 0.2052], ["P", 0.9138, 0.182, 0.1547], ["P", 0.2469, 0.8362, 0.4236], ["P", 0.0559, 0.9017, 0.8594], ["P", 0.1164, 0.4219, 0.6332], ["P", 0.9325, 0.0253, 0.0005], ["O", 0.7512, 0.5406, 0.3224], ["O", 0.6676, 0.7328, 0.8746], ["O", 0.0479, 0.6827, 0.4934], ["O", 0.9451, 0.296, 0.1164], ["O", 0.8209, 0.0131, 0.6788], ["O", 0.0879, 0.5751, 0.3311], ["O", 0.2794, 0.0655, 0.1255], ["P", 0.5675, 0.1061, 0.3103], ["O", 0.9716, 0.1716, 0.5417], ["O", 0.7717, 0.5699, 0.9144], ["O", 0.1287, 0.132, 0.794], ["O", 0.5489, 0.8868, 0.8356], ["O", 0.199, 0.9247, 0.3507], ["P", 0.018, 0.5508, 0.766], ["O", 0.1603, 0.942, 0.816], ["O", 0.0797, 0.4991, 0.547], ["O", 0.459, 0.6878, 0.2718], ["O", 0.2872, 0.0861, 0.4134], ["O", 0.9682, 0.8879, 0.7904], ["O", 0.465, 0.3172, 0.3423], ["O", 0.235, 0.0654, 0.9406], ["O", 0.8052, 0.1931, 0.0917], ["P", 0.4332, 0.7955, 0.2844], ["Ti", 0.7783, 0.8191, 0.0765], ["Ti", 0.0454, 0.1757, 0.6724], ["O", 0.8612, 0.9518, 0.0504], ["O", 0.9342, 0.4798, 0.7847], ["O", 0.2285, 0.3884, 0.6003], ["O", 0.6569, 0.4177, 0.4626], ["Ti", 0.3592, 0.2223, 0.3884], ["O", 0.5341, 0.8657, 0.3166], ["P", 0.1841, 0.7033, 0.1094], ["O", 0.1751, 0.6507, 0.9979], ["O", 0.1604, 0.2264, 0.1218], ["O", 0.9195, 0.983, 0.474], ["O", 0.3871, 0.8613, 0.1915], ["O", 0.1946, 0.7352, 0.3793], ["P", 0.7481, 0.6734, 0.9497], ["P", 0.6467, 0.8555, 0.8809], ["O", 0.8395, 0.7571, 0.9606], ["O", 0.6736, 0.8854, 0.9943], ["P", 0.2175, 0.0568, 0.8154], ["P", 0.1859, 0.0449, 0.3738], ["O", 0.2419, 0.8551, 0.5335], ["O", 0.158, 0.0926, 0.2667], ["P", 0.1474, 0.6952, 0.887], ["O", 0.9326, 0.1986, 0.7629], ["O", 0.0522, 0.6211, 0.8583], ["P", 0.2504, 0.2747, 0.5463], ["O", 0.6493, 0.021, 0.3518], ["O", 0.3624, 0.8269, 0.3794], ["P", 0.9919, 0.5905, 0.5531], ["O", 0.9135, 0.1551, 0.2633], ["O", 0.8861, 0.0819, 0.9072], ["O", 0.5463, 0.0309, 0.2111], ["O", 0.8906, 0.5584, 0.5193], ["P", 0.3558, 0.8317, 0.0719], ["P", 0.8427, 0.3051, 0.041], ["O", 0.7755, 0.3932, 0.052], ["O", 0.6155, 0.2089, 0.276], ["P", 0.5405, 0.317, 0.2502], ["O", 0.7466, 0.9058, 0.8222], ["O", 0.0471, 0.0337, 0.6287], ["O", 0.0347, 0.9725, 0.9591], ["P", 0.2255, 0.1606, 0.185], ["P", 0.6847, 0.4592, 0.3616], ["O", 0.4782, 0.1169, 0.3815], ["P", 0.9913, 0.0544, 0.5225], ["P", 0.3327, 0.0594, 0.0137], ["P", 0.0835, 0.6781, 0.3742], ["O", 0.4142, 0.7473, 0.028], ["O", 0.0403, 0.9118, 0.1971], ["O", 0.1856, 0.1993, 0.605], ["O", 0.7412, 0.1919, 0.8304], ["P", 0.8515, 0.1901, 0.8475], ["O", 0.6956, 0.8875, 0.2051], ["O", 0.0953, 0.0629, 0.4433], ["P", 0.6139, 0.9387, 0.2635], ["O", 0.0676, 0.726, 0.1358], ["O", 0.2274, 0.2872, 0.4289], ["O", 0.8883, 0.7829, 0.1762], ["O", 0.3124, 0.2087, 0.2513], ["P", 0.7986, 0.9076, 0.7117], ["O", 0.3629, 0.9381, 0.0154], ["O", 0.7055, 0.6946, 0.0638], ["O", 0.5039, 0.3114, 0.1448], ["O", 0.3667, 0.2524, 0.5403], ["O", 0.2295, 0.7024, 0.8115], ["O", 0.0122, 0.7613, 0.3218], ["O", 0.0069, 0.6293, 0.6702], ["O", 0.2451, 0.6449, 0.1827], ["O", 0.3124, 0.0545, 0.7561], ["O", 0.8903, 0.275, 0.9325], ["O", 0.9783, 0.1056, 0.0793], ["O", 0.0466, 0.3333, 0.6511], ["O", 0.805, 0.8086, 0.6587], ["O", 0.0882, 0.7981, 0.9182]]}, "structure_after_r2scan": {"lattice_angstrom": [[12.125, 1.552, -1.416], [1.552, 12.267, 1.002], [-1.416, 1.002, 12.111]], "sites_fractional": [["O", 0.097, 0.4579, 0.729], ["O", 0.3705, 0.1174, 0.9808], ["O", 0.2703, 0.7808, 0.0835], ["O", 0.6264, 0.3675, 0.4025], ["P", 0.048, 0.8348, 0.207], ["P", 0.8898, 0.2554, 0.0456], ["P", 0.3574, 0.7776, 0.4957], ["P", 0.0084, 0.8947, 0.8412], ["P", 0.0615, 0.4275, 0.6077], ["P", 0.874, 0.0688, 0.941], ["O", 0.719, 0.4627, 0.5461], ["O", 0.6969, 0.7509, 0.8726], ["O", 0.1189, 0.6847, 0.5341], ["O", 0.9079, 0.3612, 0.9665], ["O", 0.7285, 0.0319, 0.5862], ["O", 0.1647, 0.5651, 0.3884], ["O", 0.295, 0.0412, 0.1495], ["P", 0.617, 0.0532, 0.4207], ["O", 0.9594, 0.1889, 0.44], ["O", 0.8816, 0.5909, 0.9856], ["O", 0.0689, 0.1294, 0.7639], ["O", 0.5145, 0.9093, 0.7598], ["O", 0.2817, 0.8834, 0.3932], ["P", 0.0045, 0.5569, 0.7622], ["O", 0.1155, 0.9205, 0.8135], ["O", 0.001, 0.545, 0.5239], ["O", 0.5852, 0.6045, 0.3538], ["O", 0.3105, 0.0508, 0.4731], ["O", 0.9098, 0.9094, 0.7393], ["O", 0.4588, 0.2847, 0.4061], ["O", 0.1979, 0.0282, 0.9532], ["O", 0.7557, 0.2907, 0.9694], ["P", 0.5283, 0.723, 0.3529], ["Ti", 0.7735, 0.8704, 0.0793], ["Ti", 0.9925, 0.189, 0.6004], ["O", 0.8094, 0.024, 0.016], ["O", 0.8961, 0.533, 0.7615], ["O", 0.1791, 0.3795, 0.5812], ["O", 0.4916, 0.4931, 0.4944], ["Ti", 0.3733, 0.1859, 0.4391], ["O", 0.6172, 0.7983, 0.3635], ["P", 0.2318, 0.6752, 0.1432], ["O", 0.205, 0.6109, 0.0407], ["O", 0.1455, 0.2348, 0.1045], ["O", 0.9054, 0.011, 0.3804], ["O", 0.4285, 0.7907, 0.2443], ["O", 0.2982, 0.6806, 0.4698], ["P", 0.808, 0.7024, 0.982], ["P", 0.629, 0.8841, 0.835], ["O", 0.8631, 0.8049, 0.9814], ["O", 0.6438, 0.9254, 0.9509], ["P", 0.1743, 0.0275, 0.8177], ["P", 0.2216, 0.0091, 0.403], ["O", 0.3736, 0.7977, 0.61], ["O", 0.1728, 0.0789, 0.2783], ["P", 0.1534, 0.6576, 0.908], ["O", 0.8492, 0.2159, 0.6383], ["O", 0.0778, 0.5733, 0.8776], ["P", 0.2221, 0.2577, 0.5445], ["O", 0.719, 0.9394, 0.4263], ["O", 0.474, 0.7415, 0.455], ["P", 0.9938, 0.6732, 0.5377], ["O", 0.9183, 0.2339, 0.1686], ["O", 0.8068, 0.1269, 0.8163], ["O", 0.5513, 0.0204, 0.2944], ["O", 0.8953, 0.7532, 0.4558], ["P", 0.4037, 0.7827, 0.1097], ["P", 0.7777, 0.3908, 0.8795], ["O", 0.6945, 0.5005, 0.8481], ["O", 0.6468, 0.1652, 0.3866], ["P", 0.5506, 0.297, 0.3403], ["O", 0.7153, 0.9408, 0.7791], ["O", 0.0053, 0.0313, 0.588], ["O", 0.9758, 0.9673, 0.9283], ["P", 0.2305, 0.1485, 0.1961], ["P", 0.6067, 0.4623, 0.4805], ["O", 0.5223, 0.0589, 0.4808], ["P", 0.9819, 0.0577, 0.4555], ["P", 0.3182, 0.0359, 0.0282], ["P", 0.172, 0.6687, 0.4256], ["O", 0.4861, 0.6935, 0.0834], ["O", 0.0834, 0.9339, 0.1671], ["O", 0.1526, 0.1872, 0.5906], ["O", 0.6415, 0.2695, 0.6604], ["P", 0.7651, 0.2418, 0.7116], ["O", 0.6988, 0.8916, 0.2155], ["O", 0.1163, 0.0028, 0.4458], ["P", 0.6511, 0.9072, 0.314], ["O", 0.1067, 0.7291, 0.1526], ["O", 0.2068, 0.2784, 0.4152], ["O", 0.9238, 0.8358, 0.1938], ["O", 0.3267, 0.1757, 0.28], ["P", 0.7642, 0.9216, 0.6711], ["O", 0.3971, 0.9063, 0.0535], ["O", 0.7566, 0.7242, 0.0875], ["O", 0.5182, 0.3246, 0.217], ["O", 0.3539, 0.2139, 0.5885], ["O", 0.2298, 0.6749, 0.8375], ["O", 0.1082, 0.7857, 0.3418], ["O", 0.0034, 0.6648, 0.6708], ["O", 0.3189, 0.6068, 0.2446], ["O", 0.2775, 0.002, 0.7779], ["O", 0.8087, 0.3296, 0.7805], ["O", 0.9446, 0.1466, 0.9931], ["O", 0.9828, 0.3546, 0.6], ["O", 0.7644, 0.8115, 0.6437], ["O", 0.0524, 0.7689, 0.9067]]}, "run_times": ["r²SCAN and HSE06 on the channel's crystal in our DFT code (8 atoms): 55 s on 16 vCPUs (Intel Xeon).", "melt, quench and vibrations of the glass with PET-MAD, 6 runs (107 atoms): 1,112 to 1,223 s each on 4 vCPUs (Intel Xeon).", "r²SCAN relaxation of the glass in our DFT code, 6 runs (107 atoms): 499 to 1,211 s each on 16 vCPUs (AMD EPYC, Intel Xeon).", "levels of the glass in our DFT code, once with HSE06 and twice with dielectric-dependent PBE0, 6 runs (107 atoms): 245 to 419 s each on 16 vCPUs (AMD EPYC, Intel Xeon).", "melt and quench of the insulator on the channel with PET-MAD, 10 runs (242 atoms): 540 to 1,627 s each on 16 vCPUs (AMD EPYC, Intel Xeon).", "r²SCAN relaxation of the stack in our DFT code, 10 runs (242 atoms): 403 to 957 s each on 16 vCPUs (AMD EPYC, Intel Xeon)."]}